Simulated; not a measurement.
{"formula": "YCoSn", "space_group": "Pnma", "property": "magnetocrystalline anisotropy and orbital moments", "method": {"name": "r²SCAN with spin–orbit coupling, in the projected form, by second variation, summed by tetrahedra, without the spins' canting", "program": "dft", "known_error": "On 20 ferromagnetic metals in our tests, given their measured structures and orders, it had the measured easy direction for 16 and the anisotropy constant within a factor of two for 10, but another order can reverse its sign. r²SCAN has no unique form for spins that can tilt. On 60 random magnets with small cells, in the DFT code but with smearing, older PAW data and coarser k-meshes, the spin–orbit part in its multicollinear form, which we trust less, differed from the projected form's by a median of 21%, and had the other sign for 6."}, "notes": ["The anisotropy is for 0 K, and includes the dipolar energy. We haven't tested the orbital moments against measurements.", "The remaining notes are on the crystal's structure and ground state.", "r²SCAN puts the magnetic metals Cr, Fe and Co too low in energy beside many of their compounds, so one that has been made can seem unstable, most of all where that element is among its competing phases.", "A non-collinear magnetic order, of which none was calculated, may be lower.", "r²SCAN can give a metal moments that are too large, or that the real one lacks, and can choose the wrong order."], "values": {"anisotropy_constant_MJ_per_m3": 0.068, "anisotropy_energy_meV_per_magnetic_atom": 0.027, "easy_axis": "c", "hard_axis": "b", "direction_is_clear_of_the_k_point_error": true, "orbital_moments_μB": {"spins along c": {"Y": 0.004, "Co": 0.083}, "spins along a": {"Y": -0.006, "Co": 0.082}}}, "structure": {"cell": {"a": 7.364, "b": 4.586, "c": 7.487}, "sites": [["Y", "4c", 0.0226, 0.25, 0.2117], ["Co", "4c", 0.342, 0.25, 0.9328], ["Sn", "4c", 0.2082, 0.25, 0.602]], "relaxed_in": "r²SCAN", "starting_structure": "a calculated one from the Materials Project"}, "ground_state": {"method": "r²SCAN", "program": "dft", "energy_above_hull_meV_per_atom": 66, "magnetic_order": "antiferromagnetic"}, "notes_on_the_results": {"notes": ["In the calculated order, spins are parallel out to 3.42 Å, and opposed in 3/4 of the Co–Co pairs at 4.59 Å and in none at 5.62 Å. The real crystal's pattern can be another.", "Spin–orbit coupling is added to the collinear state by second variation. In r²SCAN the spin moments within atomic spheres are Co ±1.66 μB.", "The easiest direction is c. Spins along a cost 0.0267 meV per magnetic atom more, and along b, the hardest, 0.1182. The barrier between the first two is K = 0.068 MJ/m³, to within about 0.012 from the k-points and how they are summed.", "In meV per magnetic atom, the energy along a less that along c is made of +0.0254 from spin–orbit coupling in second variation with smearing, +0.0095 from removing the smearing and −0.0082 from the dipolar fields between the atoms (without a sample's shape). Half the change in each element's spin–orbit energy is Y +0.0040, Co −0.0246, Sn +0.0456. That splits what two elements cause together equally between them, and would add up to the first part if second order were exact.", "Orbital moments are means over a site's atoms, projected on orthogonalised (Löwdin) atomic orbitals, in second variation, and positive where parallel to the atom's spin.", "The dipolar part is summed over the spin density of the run without spin–orbit coupling. It leaves out each atom's field on itself, taking an atom to be all the points that lie nearest to it. With touching spheres as the atoms, it would be −0.0086 meV per magnetic atom, in place of −0.0082.", "In its projected form, r²SCAN sees the spin density only along the direction that is being tested, so a tilt of the spins away from that direction has no exchange field. Symmetry lets the spins cant when they lie along some of these directions. The projected form leaves out the energy of that canting, which can exceed the whole anisotropy, and reverse its sign.", "The finest k-mesh has 1,600 points. The directions' energies are summed on it by tetrahedra, which have no smearing but converge more slowly with the k-mesh. The density, the spin and orbital moments and the elements' shares have a Gaussian smearing of 0.1 eV. The PAW data and the cutoff, of 561 eV, are the defaults of the DFT code."]}, "run_times": {"this_property": ["r²SCAN single point (12 atoms, 200 k-points, spin-polarised): 45 s on 8 vCPUs (Intel Xeon).", "NumPy and SciPy, dipolar sum over the spin density: 5 s on 8 vCPUs (Intel Xeon).", "r²SCAN single point with force-theorem magnetic anisotropy, continued from the converged state (12 atoms, 200 k-points, 1,600-point k-mesh for the non-self-consistent bands, spin-polarised): 6.8 min on 8 vCPUs (Intel Xeon).", "Together these used 61 vCPU-minutes."]}}